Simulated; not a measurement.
{"step": "N2* → 2 N*", "face": "Al₃Sc(111)", "about": "Part of a network of reactions for the thermal atomic layer deposition of Al3Sc on itself. The slab was cut from the crystal at rev-vdW-DF2's lattice (a = 4.094 Å), and is 7.3 Å thick, with its lowest 50% of atoms held and Al and Sc outermost. In rev-vdW-DF2 it had the lowest surface energy of 9 endings of 5 low-index faces that aren't polar, each in its smallest cell, at chemical potentials midway between those of the film's equilibria with its two neighbouring solids. In rev-vdW-DF2's tests of this slab with Cl, CO and an adatom, a finer k-mesh than the energies' moved an energy of adsorption by up to 0.03 eV (2.3%), a wider cell (where the site was the same) by 0.04 eV (2.8%), and more held layers by 0.11 eV (7.6%), where the percentages are of those energies' mean size.", "method": "Plane-wave PAW DFT in our DFT code. rev-vdW-DF2 made the structures and vibrations, from starts that learned potentials proposed, and r²SCAN+rVV10, optB88-vdW and RPBE are single points on those structures. optB88-vdW is close kin to rev-vdW-DF2, so their agreement shows little, and RPBE has no dispersion, so it binds large fragments too weakly. A star marks what is adsorbed. Each fragment is alone in its cell on a clean face, where a film that grows is crowded and rough. Energies are electronic, with no zero-point energy unless they say so. The slab is Al48Sc16, with its lowest 32 atoms held, in a cell of 1.16 nm² by 22.5 Å, with a dipole correction. Its k-mesh is 2×2 shifted for structures and 3×3 shifted for energies, which are extrapolated from a Gaussian smearing of 0.2 eV. Each energy had a search for lower electronic states. rev-vdW-DF2's also tested for a magnet, and the other methods have spin only where it found one. Wavenumbers are with the slab held still, so by the reduced mass the stretch of a bond to one of its atoms is too low, by up to about half where that atom is much the lighter. Reactants and products are each at their lowest found, and apart, from runs that aren't among those timed here. Free molecules and solids were relaxed in rev-vdW-DF2 too, in cells and meshes of their own, and each method has one cutoff for them and the slab. Atoms count as bonded within 1.22 times the sum of their covalent radii plus 0.1 Å, and hollows of different stacking aren't told apart.", "search": "The learned potential PET-MAD began 18 scans and 40 guesses with the bonds half made, and refined the lowest, which it also tried at 24 other places. Another learned potential climbed from 32 copies of the lowest tops. DFT tried 3 of the lowest paths, and a lower one may exist. Moves between sites and conformers are taken to be faster than the step. One calculator jumped between all these structures, which is the likely cause of any warning on its trajectory's energy.", "known_errors": ["Against 15 barriers of small molecules on Ru, Rh, Ir and NiAl, derived from measurements (three are those of functionals that match molecular beams, one of them RPBE), the mean absolute error was 0.41 eV (46% of the mean size) in rev-vdW-DF2, 0.50 (55%) in r²SCAN+rVV10, 0.35 (39%) in optB88-vdW and 0.16 (18%) in RPBE. On average rev-vdW-DF2 put the 7 from the gas 0.56 eV (77%) too low, the 5 splittings on the surface 0.29 eV (31%) too low and the 3 recombinations 0.28 eV (22%) too high. In rev-vdW-DF2, 29 differences between them of over 0.2 eV (0.87 on average) were 58% off, and 86% had the right sign. So rev-vdW-DF2 missed our pass mark (0.2 eV and 25%, with differences under 50% off and 85% right in sign). RPBE met it. Trends between faces are barely tested. No measured case had a halogen, a precursor or a large ligand, or was on Mo or a silicide.", "A random 162 steps were searched again on PET-MAD alone, about three times as hard and from another seed. In rev-vdW-DF2 its top was over 0.1 eV lower (about 14% of a typical barrier) in 24, and that much higher in 11. Only 10 of the lower ones were converged saddles that lead to the products, and those were at most 0.5 eV lower.", "As a test of the program alone, VASP made r²SCAN+rVV10 single points on the same structures for 1099 steps of smaller fragments without spin. Its barriers differed from our DFT code's by a mean 0.004 eV (0.6% of their mean size), and by at most 0.03."], "outcome": "The top is a saddle that was converged on DFT's forces, with a negative curvature along its mode. DFT relaxations from its two sides gave the structures before and after it. Those could stop at 0.05 eV/Å, so either may be a shelf and no true minimum.", "top_above_the_reactants_eV": {"rev-vdW-DF2": 0.33, "r²SCAN+rVV10": 0.38, "optB88-vdW": 0.28, "RPBE": 0.33, "range": "0.10 eV, 30% of their mean size (0.10 eV without RPBE)"}, "top_above_the_free_molecule_eV": {"rev-vdW-DF2": -0.58, "r²SCAN+rVV10": -0.56, "optB88-vdW": -0.79, "RPBE": 0.78, "range": "1.57 eV, 232% of their mean size (0.23 eV without RPBE)", "signs": "differ, but only by RPBE's"}, "reaction_energy_eV": {"rev-vdW-DF2": -1.49, "r²SCAN+rVV10": -1.54, "optB88-vdW": -1.61, "RPBE": -1.86, "range": "0.37 eV, 23% of their mean size (0.12 eV without RPBE)", "signs": "agree"}, "rates": {"about": "By transition-state theory, at kT/h over the highest in free energy of the top and the two sides, with no tunnelling, diffusion or count of equivalent paths. Where two fragments meet, a constant is per site, and is to be multiplied by both coverages. The adsorbate's atoms vibrate harmonically on a rigid slab, with imaginary modes and those under 50 cm⁻¹ raised to that, which understates the entropy of what is loosely bound.", "°C": [200, 300, 400], "forward": {"rev-vdW-DF2_zero_point_change_to_the_top_eV": -0.06, "rev-vdW-DF2_prefactor_over_the_top_at_300_°C_per_s": "1.6e+13", "log10_rate_constant_per_s": {"rev-vdW-DF2": [10.3, 10.8, 11.2], "r²SCAN+rVV10": [9.8, 10.5, 10.9], "optB88-vdW": [10.9, 11.3, 11.7], "RPBE": [10.3, 10.8, 11.2], "range": [1.1, 0.8, 0.8], "range_without_RPBE": [1.1, 0.8, 0.8]}}, "backward": {"rev-vdW-DF2_zero_point_change_to_the_top_eV": -0.04, "rev-vdW-DF2_prefactor_over_the_top_at_300_°C_per_s": "1.4e+13", "log10_rate_constant_per_s": {"rev-vdW-DF2": [-5.9, -2.5, -0.1], "r²SCAN+rVV10": [-6.8, -3.3, -0.8], "optB88-vdW": [-6.5, -3.0, -0.6], "RPBE": [-9.7, -5.7, -2.8], "range": [3.8, 3.2, 2.7], "range_without_RPBE": [0.9, 0.8, 0.7]}}, "from_the_gas": {"about": "Of an ideal gas that is trapped at every collision, and then either leaves or takes this step, on 15 sites a nm².", "collisions_per_site_and_s_at_10_Pa": [15000.0, 14000.0, 13000.0], "log10_chance_per_collision": {"rev-vdW-DF2": [0.0, 0.0, -0.1], "r²SCAN+rVV10": [0.0, 0.0, -0.1], "optB88-vdW": [0.0, 0.0, 0.0], "RPBE": [-11.9, -10.4, -9.3], "range": [11.9, 10.4, 9.3], "range_without_RPBE": [0.0, 0.0, 0.1]}}}, "in_rev-vdW-DF2": {"apart": {"N2*": "N to 2 Al and 2 Sc (×2)", "N*": "N to 2 Al and 1 Sc"}, "along_the_path": {"before": {"eV_against_the_top_on_the_structures_mesh": -0.35, "parting_N1–N2_Å": 1.45, "bonded": "N to 2 Al and 2 Sc (×2)"}, "top": {"eV_against_the_top_on_the_structures_mesh": 0.0, "parting_N1–N2_Å": 1.83, "bonded": "N to 2 Al and 2 Sc (×2)"}, "after": {"eV_against_the_top_on_the_structures_mesh": -1.95, "parting_N1–N2_Å": 2.9, "bonded": "N to 2 Al and 2 Sc; N to 2 Al and 1 Sc"}}, "at_the_top": {"bonds_to_the_slab_Å": {"N1–Al(s)": [1.88, 1.89], "N1–Sc(s)": [2.05, 2.1], "N2–Al(s)": [1.85, 1.85], "N2–Sc(s)": [2.2, 2.42]}, "own_bonds_Å": {"N1–N2": 1.83}, "bader_charge_e": -3.58, "bader_charges_e": {"N1": -1.78, "N2": -1.79}, "work_function_eV": {"clean": 4.43, "with_it": 4.31}, "d_band_centre_of_the_bonded_atoms_when_clean_eV": 1.94, "largest_move_of_a_slab_atom_Å": 0.39, "wavenumbers_cm-1": "546i 214 328 476 615 721", "structure_Å": "N1 0.00 0.00 -1.78; N2 0.01 -0.95 -0.22; Sc(s) 0.01 -2.01 -2.39; Al(s) 1.65 0.50 -2.54; Al(s) -1.66 0.49 -2.52; Sc(s) 0.01 1.25 -0.16; Al(s) -1.74 -1.37 0.18; Al(s) 1.76 -1.38 0.19"}}, "notes": ["In RPBE the reactant lies above the free molecule at this structure, so that method's rates here mean little.", "No barrier was sought between the gas and its adsorbed state."], "run_times": ["a search for a fragment's poses with the learned potential PET-MAD (66 atoms): 208 s on 16 vCPUs (AMD EPYC).", "a search for a step's saddles with the learned potential PET-MAD (66 atoms): 529 s on 16 vCPUs (AMD EPYC).", "rev-vdW-DF2 search for a saddle and its ends in our DFT code, with the learned potential PET-MAD choosing the steps, 2 runs (66 atoms): 361 to 560 s each on 16 vCPUs (AMD EPYC).", "rev-vdW-DF2 relaxation of a slab in our DFT code (64 atoms): 17 s on 16 vCPUs (AMD EPYC).", "rev-vdW-DF2 single point on a slab in our DFT code, with a search for lower electronic states, 3 runs (64 to 66 atoms): 12 to 166 s each on 16 vCPUs (AMD EPYC).", "r²SCAN+rVV10 single point on a slab in our DFT code, with a search for lower electronic states, 2 runs (64 to 66 atoms): 69 to 98 s each on 16 vCPUs (AMD EPYC).", "optB88-vdW single point on a slab in our DFT code, with a search for lower electronic states, 2 runs (64 to 66 atoms): 29 to 35 s each on 16 vCPUs (AMD EPYC).", "RPBE single point on a slab in our DFT code, with a search for lower electronic states, 2 runs (64 to 66 atoms): 25 to 26 s each on 16 vCPUs (AMD EPYC).", "searches for saddles and their ends with a learned potential, and not DFT (66 atoms): 24 s on one shared H100.", "rev-vdW-DF2 force constants of an adsorbate by finite differences in our DFT code (66 atoms): 196 s on 16 vCPUs (Intel Xeon)."]}